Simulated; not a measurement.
{"material": "amorphous SiO₂/largely crystalline HfO₂ with an oxide layer of Ga, at 10.9×10¹⁴ cations/cm²", "family": "thinner and thicker dipole layers between amorphous silica and largely crystalline hafnia", "design": {"dopant": "Ga", "codopant": null, "share": 50, "cations": 12}, "added_cations_1e14_per_cm2": {"Ga": 10.88}, "method": "Learned potentials made this structure. NEP89 quenched the two films, and PET-MAD relaxed them, and then, with every mass set to 25 u, melted the middle of the stack at 5000 K, held it at 3200 K for 4.5 ps, cooled it to 1400 K in 9 ps and then to 100 K, and relaxed it. r²SCAN at 500 eV (PAW, Γ point, dipole correction) then relaxed it for up to 12 steps, towards 0.12 eV/Å. Atoms tagged 0 stayed where the potentials put them, and those tagged 2 moved as one body. The undoped stacks' and crystalline oxides' values were calculated beforehand in the DFT code, with the same PAW files. A threshold shift is the vacuum step of a blank, which is the same stack with a layer of HfO₂, less this stack's. The blank's layer has as many cations as this one. What HSE06 adds to the blank is taken from a blank with eight. No cell was tested for whether bonds still join the silica to the hafnia.", "check_against_measurements": "At this dose the method failed its check. With La, Al and Y, mean shifts from the blank were 0.37 V off, where predicting no shift gives 0.29, though the three came out in the measured order. From the stack with no layer, which wasn't the check's zero, they were 0.20 V off. The measured values were interpolated or scaled from other doses, and the other elements and quantities are unchecked at this one. No measured shift was compared for Ga.", "limits": "There is no silicon channel, gate metal or fixed charge, and the layer was put at the interface by hand. The potentials have no explicit long-range electrostatics. PET-MAD's energies favour large dipoles more than r²SCAN's do, so it probably exaggerates differences between layers. The slab's free faces can set its gap. The melt's height is fixed by an assumed volume for each oxide, which the added thickness mostly repeats.", "note": "This is one small glass. Its step scatters from glass to glass by 0.6 to 1.2 V, depending on the layer, so only the mean of many is a prediction. A state's shares are as the DFT code divides it among the atoms, and another division would give other shares.", "zero_of_the_shifts": "The blank only adds HfO₂ to HfO₂, which should shift nothing, yet its vacuum step lies 0.41 ± 0.05 V from that of the stack with no layer, for an unknown cause. So the zero of these shifts is unsure by about that much, and those from the blank were mostly more negative than the measured ones.", "threshold_shift_of_all_cells_V": {"mean": 0.132, "standard_error": 0.076, "cells": 128, "mean_from_the_stack_with_no_layer": 0.542}, "r2SCAN": {"vacuum_step_hafnia_less_silica_eV": -1.901, "slab_gap_eV": 3.883, "highest_filled_state_shares": {"O": 0.95, "Si": 0.02, "Hf": 0.01, "Ga": 0.02}, "lowest_empty_state_shares": {"O": 0.57, "Si": 0.03, "Hf": 0.14, "Ga": 0.26}, "threshold_shift_V": -0.044, "largest_force_left_eV_per_angstrom": 0.045, "dopants": {"Ga": {"effective_coordination_number": 4.16, "oxygen_bond_angstrom": 1.871, "share_of_its_oxygens_on_Si": 0.36, "share_of_its_oxygens_on_Hf": 0.64}}, "Si_O_Si_bridges": 41, "oxygens_on_one_Si": 14, "O_O_bonds": 0}, "structure_from_the_learned_potentials": {"cell_angstrom": [10.5, 10.5, 30.0], "elements": "O O O O O Si Si O O O O O O O Si O O Si O O O Si Si Si Si O O Si O O O Si O Si O O O O O O O Si O O O Si O Si O O Si Si O O Si O Si O O Si Si O O O Si O Si O O Si O Si Hf Hf Hf Hf Hf O O O O Hf O O Hf O Hf Hf Hf O O O O Hf O Hf O O O O O O O O O O O O O O O Hf Hf O Hf O Hf O O O Hf O Hf O O O O Hf O Hf O Hf Hf Hf O O O O O O O O O Hf Ga O O O O O O O O O Ga Ga O Ga O O Ga O O O Ga O Ga Ga Ga Ga O O Ga Ga", "tags": "111011110011111000011110100010110000011011011000010000010010110001100001212121212122212122111222111222212211211212212212111122111111212212212211111111111111111111111111111111", "positions_angstrom": [[3.098, 8.547, 13.091], [2.579, 7.606, 10.615], [1.963, 4.77, 10.328], [6.349, 4.383, 5.925], [6.899, 9.201, 9.022], [3.39, 7.415, 11.996], [1.509, 5.267, 11.84], [4.956, 7.212, 11.821], [3.03, 7.819, 6.278], [0.044, 4.913, 8.656], [7.946, 0.611, 10.495], [6.815, 2.007, 12.717], [1.514, 2.065, 16.592], [5.809, 2.802, 10.413], [2.408, 8.498, 14.569], [4.617, 9.996, 6.446], [5.6, 1.878, 5.932], [1.66, 4.864, 8.712], [2.139, 3.711, 7.68], [2.948, 5.912, 12.581], [6.97, 8.841, 11.551], [5.493, 2.429, 11.986], [2.496, 8.881, 9.6], [7.954, 4.515, 6.19], [6.506, 7.28, 11.381], [3.749, 8.804, 8.627], [10.024, 2.492, 7.611], [2.183, 3.877, 6.059], [4.457, 1.151, 11.906], [4.959, 3.397, 8.005], [9.07, 6.063, 14.502], [9.323, 1.461, 10.515], [3.728, 3.622, 5.629], [8.817, 10.15, 6.326], [9.662, 0.844, 5.594], [1.021, 2.878, 5.464], [1.15, 9.013, 8.624], [3.513, 1.837, 9.569], [6.593, 6.775, 9.816], [2.187, 6.271, 8.117], [0.393, 6.436, 11.874], [3.127, 1.101, 10.973], [5.723, 0.973, 8.404], [9.222, 8.758, 10.138], [2.677, 10.098, 10.606], [6.803, 7.678, 8.477], [1.872, 5.429, 5.65], [10.202, 9.527, 9.108], [5.679, 7.827, 7.308], [2.003, 9.989, 14.963], [5.149, 3.364, 6.377], [10.038, 2.383, 5.983], [9.385, 9.998, 7.827], [8.171, 4.303, 7.805], [5.798, 0.552, 6.822], [10.455, 0.494, 9.884], [9.48, 3.697, 8.553], [8.848, 3.365, 5.444], [1.911, 1.787, 11.687], [4.233, 8.568, 7.112], [7.758, 9.529, 10.338], [9.135, 2.954, 9.919], [7.244, 10.468, 6.442], [8.555, 5.945, 5.673], [9.135, 7.288, 6.392], [1.084, 4.161, 12.906], [5.018, 2.249, 9.128], [8.223, 7.359, 7.751], [0.26, 7.228, 6.57], [1.817, 6.752, 6.606], [8.934, 8.699, 5.591], [8.69, 9.456, 14.777], [0.984, 1.225, 24.12], [5.298, 4.665, 20.394], [3.579, 2.975, 23.035], [10.286, 1.11, 20.483], [8.827, 6.475, 23.012], [3.98, 3.04, 20.896], [2.462, 4.724, 22.74], [1.191, 7.349, 14.456], [7.707, 4.726, 22.728], [0.754, 3.821, 17.99], [4.95, 2.979, 24.509], [7.392, 9.969, 24.545], [6.244, 1.224, 24.132], [8.972, 9.862, 20.893], [3.58, 6.477, 23.033], [2.028, 6.107, 16.075], [8.825, 9.975, 23.011], [2.136, 2.973, 24.556], [9.173, 2.797, 17.112], [0.796, 7.173, 17.142], [7.234, 0.392, 17.307], [6.244, 4.725, 24.129], [10.194, 2.975, 24.487], [0.988, 4.722, 24.122], [0.433, 4.663, 16.099], [6.581, 3.139, 17.032], [1.384, 7.601, 19.904], [4.989, 1.231, 22.55], [4.989, 8.225, 22.548], [7.393, 6.475, 24.543], [2.134, 6.475, 24.549], [3.793, 9.84, 20.968], [7.708, 8.224, 22.724], [10.236, 1.228, 22.53], [6.194, 10.118, 20.224], [9.222, 3.05, 20.808], [10.237, 8.229, 22.532], [3.599, 0.682, 18.837], [3.936, 8.003, 18.957], [6.246, 8.222, 24.127], [7.852, 6.45, 19.115], [7.392, 2.976, 24.545], [0.988, 8.226, 24.12], [9.223, 6.536, 20.749], [3.577, 9.978, 23.032], [4.948, 9.978, 24.504], [7.52, 5.706, 17.069], [2.133, 9.976, 24.553], [8.941, 4.62, 15.942], [0.983, 10.016, 20.582], [4.816, 1.229, 20.391], [6.763, 8.1, 18.778], [10.195, 6.476, 24.486], [4.948, 6.477, 24.508], [9.502, 4.717, 18.639], [5.315, 8.203, 20.343], [1.023, 2.119, 19.208], [2.536, 9.27, 19.455], [6.372, 6.537, 20.664], [7.983, 2.974, 18.847], [8.825, 2.976, 23.012], [7.726, 9.933, 18.929], [2.461, 1.227, 22.737], [10.236, 4.723, 22.534], [7.555, 8.38, 15.166], [2.463, 8.229, 22.739], [4.987, 4.73, 22.549], [8.878, 1.141, 19.12], [10.192, 9.981, 24.486], [7.708, 1.224, 22.734], [9.328, 8.471, 18.732], [5.602, 4.827, 16.699], [0.777, 2.402, 12.855], [9.85, 9.815, 15.996], [4.726, 3.676, 12.683], [3.756, 4.796, 15.538], [7.26, 4.624, 19.72], [10.471, 1.769, 14.338], [8.111, 3.173, 14.825], [4.911, 5.11, 18.481], [6.26, 2.381, 19.752], [7.374, 6.467, 12.434], [2.102, 1.174, 18.008], [10.18, 7.158, 13.384], [2.319, 5.162, 17.885], [4.451, 4.982, 13.825], [3.279, 7.657, 15.646], [9.613, 1.855, 12.065], [0.053, 8.741, 17.35], [1.41, 9.931, 17.851], [5.953, 5.716, 14.761], [9.498, 8.88, 13.496], [10.046, 4.783, 20.62], [1.218, 4.625, 19.981], [7.343, 6.814, 14.233], [10.268, 8.381, 20.572], [8.422, 1.907, 13.479], [7.736, 1.749, 16.183], [3.771, 6.178, 20.821], [8.063, 0.485, 14.656], [0.771, 0.683, 15.504], [2.372, 6.038, 19.596]]}, "structure_after_r2SCAN": {"cell_angstrom": [10.5, 10.5, 30.0], "elements": "O O O O O Si Si O O O O O O O Si O O Si O O O Si Si Si Si O O Si O O O Si O Si O O O O O O O Si O O O Si O Si O O Si Si O O Si O Si O O Si Si O O O Si O Si O O Si O Si Hf Hf Hf Hf Hf O O O O Hf O O Hf O Hf Hf Hf O O O O Hf O Hf O O O O O O O O O O O O O O O Hf Hf O Hf O Hf O O O Hf O Hf O O O O Hf O Hf O Hf Hf Hf O O O O O O O O O Hf Ga O O O O O O O O O Ga Ga O Ga O O Ga O O O Ga O Ga Ga Ga Ga O O Ga Ga", "tags": "111011110011111000011110100010110000011011011000010000010010110001100001212121212122212122111222111222212211211212212212111122111111212212212211111111111111111111111111111111", "positions_angstrom": [[2.963, 8.264, 13.15], [2.553, 7.514, 10.591], [1.97, 4.642, 10.314], [6.349, 4.383, 5.925], [6.895, 9.185, 9.057], [3.358, 7.259, 11.968], [1.526, 5.049, 11.851], [4.933, 7.207, 11.794], [3.03, 7.819, 6.278], [0.044, 4.913, 8.656], [7.96, 0.552, 10.542], [6.798, 1.806, 12.722], [1.397, 1.561, 16.662], [5.802, 2.732, 10.427], [2.308, 8.044, 14.624], [4.617, 9.996, 6.446], [5.6, 1.878, 5.932], [1.66, 4.864, 8.712], [2.139, 3.711, 7.68], [2.981, 5.716, 12.512], [7.032, 8.732, 11.585], [5.496, 2.254, 11.972], [2.486, 8.815, 9.598], [7.954, 4.515, 6.19], [6.491, 7.199, 11.387], [3.749, 8.804, 8.627], [10.024, 2.492, 7.611], [2.183, 3.877, 6.059], [4.485, 0.968, 11.839], [4.959, 3.397, 8.005], [8.96, 5.636, 14.532], [9.312, 1.446, 10.516], [3.728, 3.622, 5.629], [8.817, 10.15, 6.326], [9.662, 0.844, 5.594], [1.021, 2.878, 5.464], [1.15, 9.013, 8.624], [3.499, 1.788, 9.568], [6.588, 6.75, 9.804], [2.187, 6.271, 8.117], [0.346, 6.151, 11.874], [3.126, 1.008, 10.955], [5.723, 0.973, 8.404], [9.245, 8.729, 10.134], [2.638, 10.012, 10.627], [6.803, 7.678, 8.477], [1.872, 5.429, 5.65], [10.202, 9.527, 9.108], [5.679, 7.827, 7.308], [1.903, 9.498, 15.143], [5.149, 3.364, 6.377], [10.038, 2.383, 5.983], [9.385, 9.998, 7.827], [8.171, 4.303, 7.805], [5.798, 0.552, 6.822], [10.452, 0.493, 9.884], [9.48, 3.697, 8.553], [8.848, 3.365, 5.444], [1.949, 1.71, 11.722], [4.233, 8.568, 7.112], [7.777, 9.466, 10.368], [9.129, 2.936, 9.916], [7.244, 10.468, 6.442], [8.555, 5.945, 5.673], [9.135, 7.288, 6.392], [1.17, 3.964, 12.985], [4.998, 2.233, 9.125], [8.223, 7.359, 7.751], [0.26, 7.228, 6.57], [1.817, 6.752, 6.606], [8.934, 8.699, 5.591], [8.601, 9.056, 14.786], [0.875, 0.57, 24.15], [5.184, 4.011, 20.417], [3.47, 2.32, 23.065], [10.136, 0.491, 20.51], [8.718, 5.82, 23.042], [3.845, 2.396, 20.943], [2.354, 4.069, 22.769], [1.098, 6.894, 14.475], [7.598, 4.071, 22.757], [0.657, 3.268, 18.013], [4.841, 2.324, 24.538], [7.283, 9.314, 24.575], [6.135, 0.569, 24.161], [8.841, 9.209, 20.913], [3.471, 5.822, 23.062], [1.921, 5.606, 16.086], [8.716, 9.32, 23.041], [2.027, 2.318, 24.586], [9.026, 2.254, 17.134], [0.665, 6.67, 17.124], [7.137, -0.134, 17.295], [6.135, 4.07, 24.158], [10.085, 2.32, 24.517], [0.88, 4.068, 24.152], [0.347, 4.132, 16.127], [6.41, 2.562, 16.998], [1.235, 6.994, 19.946], [4.88, 0.576, 22.58], [4.88, 7.57, 22.578], [7.284, 5.82, 24.573], [2.026, 5.82, 24.578], [3.681, 9.193, 20.993], [7.6, 7.57, 22.754], [10.127, 0.574, 22.56], [6.059, 9.518, 20.2], [9.113, 2.428, 20.838], [10.128, 7.574, 22.562], [3.433, 0.083, 18.894], [3.747, 7.349, 19.009], [6.137, 7.568, 24.157], [7.713, 5.827, 19.166], [7.283, 2.321, 24.575], [0.879, 7.571, 24.149], [9.107, 5.912, 20.779], [3.468, 9.323, 23.061], [4.839, 9.323, 24.533], [7.397, 5.132, 17.129], [2.025, 9.321, 24.582], [8.868, 4.174, 15.977], [0.855, 9.41, 20.644], [4.686, 0.604, 20.414], [6.612, 7.476, 18.814], [10.086, 5.821, 24.516], [4.839, 5.822, 24.538], [9.393, 4.142, 18.658], [5.175, 7.576, 20.354], [0.845, 1.529, 19.238], [2.379, 8.674, 19.506], [6.23, 5.903, 20.689], [7.833, 2.366, 18.855], [8.716, 2.321, 23.042], [7.574, 9.323, 18.885], [2.352, 0.572, 22.767], [10.128, 4.068, 22.564], [7.476, 7.987, 15.208], [2.354, 7.574, 22.768], [4.878, 4.075, 22.579], [8.68, 0.535, 19.2], [10.083, 9.326, 24.515], [7.599, 0.57, 22.763], [9.183, 7.897, 18.712], [5.487, 4.287, 16.699], [0.773, 2.204, 12.908], [9.74, 9.4, 16.015], [4.678, 3.446, 12.695], [3.658, 4.343, 15.535], [7.171, 3.996, 19.797], [10.463, 1.351, 14.289], [8.063, 2.768, 14.86], [4.833, 4.49, 18.499], [6.07, 1.818, 19.73], [7.285, 6.289, 12.432], [1.943, 0.591, 18.055], [10.079, 6.751, 13.408], [2.209, 4.647, 17.89], [4.355, 4.713, 13.85], [3.2, 7.142, 15.633], [9.595, 1.829, 12.076], [-0.095, 8.234, 17.334], [1.254, 9.37, 17.928], [5.86, 5.354, 14.806], [9.423, 8.474, 13.523], [9.945, 4.156, 20.642], [1.12, 4.044, 19.988], [7.245, 6.431, 14.255], [10.128, 7.759, 20.596], [8.396, 1.578, 13.473], [7.612, 1.254, 16.169], [3.654, 5.535, 20.863], [8.003, 0.098, 14.61], [0.669, 0.246, 15.496], [2.277, 5.478, 19.609]]}, "run_times": ["melt and quench of 2 cells with the learned potential PET-MAD, 64 runs (174 atoms): 2,351 to 6,699 s each on 4 vCPUs (AMD EPYC, Intel Xeon).", "r²SCAN relaxation, 128 runs (174 atoms): 99 to 1,350 s each on 16 vCPUs (AMD EPYC, Intel Xeon).", "HSE06 single point, 4 runs (174 atoms): 418 to 975 s each on 16 vCPUs (AMD EPYC, Intel Xeon)."]}